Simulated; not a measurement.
{"formula": "BaAl2O4", "space_group": "P6_3", "property": "point defect", "of": {"defect": "interstitial Al"}, "method": {"name": "r²SCAN supercell at one k-point, searched from several starting structures in PBEsol, relaxed in VASP, given its energies by single points in our DFT code, corrected for its size, and set against HSE06's band edges", "program": "VASP 6.6.1 for the supercells' structures, with our DFT code for their energies, our DFT code for the band edges and the permittivity, and pydefect 0.10.1 for the correction", "known_error": "This sort of defect wasn't checked systematically, but donors' levels deeper than 0.1 eV were 0.4 eV from measured ones on average, and anion vacancies' 0.6 eV; formation energies were 0.5 eV off for Schottky and Frenkel pairs, nearly all in halides, and a like calculation of neutral oxygen vacancies was 0.8 eV off. All those tests but the oxygen vacancies' had VASP's energies for the supercells, and not our DFT code's. The cells weren't relaxed again in our DFT code, which would usually change the energies only slightly."}, "notes": ["Charges from +3 to −1 were calculated, in a supercell of 112 atoms whose images lie 10.5 Å apart. There, at one mean-value k-point, away from Γ, VASP relaxed twelve defect structures with PBEsol, and then, with r²SCAN, the best at each charge that the defect held. A relaxation stops, often at its first step in the second functional, once it is predicted to gain under 4 meV more in the first or 8 meV in the second, and that gain is counted. One that runs out of steps may have up to 50 meV left. The size correction (after Kumagai and Oba) uses a static permittivity of 10.6 to 10.8 by axis.", "Each charge's spin was chosen in PBEsol, at a k-point that splits degenerate levels, so a higher one may be the true one. Only its likeliest places were calculated, so a lower one may have been missed. Only the nearest neighbours are listed, so longer bonds may be left out. HSE06 often makes so wide a gap too narrow, by a few tenths of an eV or, in the widest, by over 2 eV, so levels may lie further from one edge or both than is given, and one just inside the true gap may be missed. The edges' error also passes into the formation energies of charged states, and of those with a shallow or localised carrier.", "The remaining notes are on the crystal's structure and ground state.", "The gap in r²SCAN is typically 20 to 30% too narrow, by our tests."], "structure": {"cell": {"a": 10.458, "c": 8.789}, "sites": [["Ba", "2a", 0, 0, 0], ["Ba", "6c", 0.0077, 0.5009, 0.0121], ["Al", "2b", "1/3", "2/3", 0.2018], ["Al", "2b", "1/3", "2/3", 0.8009], ["Al", "6c", 0.1539, 0.3281, 0.7048], ["Al", "6c", 0.1552, 0.3311, 0.3181], ["O", "2b", "1/3", "2/3", 1.0013], ["O", "6c", -0.0031, 0.8197, 0.7342], ["O", "6c", -0.0004, 0.3136, 0.8006], ["O", "6c", 0.1112, 0.3212, 0.5114], ["O", "6c", 0.1818, 0.6846, 0.7439], ["O", "6c", 0.1792, 0.5009, 0.2565]], "relaxed_in": "r²SCAN", "starting_structure": "a measured one from the Crystallography Open Database"}, "values": {"host_band_gap_eV": 5.8, "stable_charges": [3, 1, 0], "further_charges_may_be_stable": true, "transition_levels": [{"charges": "+3/+1", "above_valence_band_eV": 4.38, "below_conduction_band_eV": 1.42}, {"charges": "+1/0", "above_valence_band_eV": 4.96, "below_conduction_band_eV": 0.84}], "formation_energy_with_fermi_level_at_valence_band_top_eV": {"+3": -9.75, "+1": -1.0, "0": 3.96, "-1": 9.81}, "formation_energy_with_fermi_level_in_mid_gap_eV": -1.05, "growth_for_these_energies": {"favours_the_defect": "most", "chemical_potentials_from_elements_at_0_K_eV": {"Al": -0.07}, "in_equilibrium_with": ["solid Ba₂Al₆O₁₁ (structure by analogy)", "solid BaAl₄ from the Materials Project"]}, "opposite_growth": {"chemical_potentials_from_elements_at_0_K_eV": {"Al": -7.09}, "in_equilibrium_with": ["O₂ gas at 1000 K and 1 bar", "solid Ba₃Al₄O₉ (structure by analogy)"], "adds_to_formation_energy_eV": 7.01}, "unpaired_electrons": {"+3": 0, "+1": 0, "0": 1}}, "ground_state": {"method": "r²SCAN", "program": "our DFT code", "energy_above_hull_meV_per_atom": 0, "magnetic_order": "none"}, "notes_on_the_results": {"notes": ["Aligned by the mean electrostatic potential, HSE06's valence-band top lies 0.81 eV below r²SCAN's, and its conduction-band bottom 0.26 eV above r²SCAN's, whose gap is 4.74 eV with the supercell's settings. Unless it is said below, a deep level stays put while those edges move, so its depth changes by that edge's shift.", "The formation energies and levels are from single points in our DFT code with r²SCAN, at the same k-point, on the structures that VASP relaxed: the perfect cell's and the defect's at charges of +3, +2, +1, 0 and −1, and also as the trapped electron distorts it. The elements' energies are our DFT code's too, as the chemical potentials are. The structures, the spins, the orbitals that decide which states count and the relaxation that follows a capture are VASP's. So are r²SCAN's own gap and band edges above.", "The level (+3/+1) takes more than one electron at once, but there the charge +2 lies 0.04 eV higher with its electron self-trapped (and its self-interaction taken out), so near that a negative U isn't shown. No negative state was found to be stable in the gap (though the crossing (0/−1) lies only 0.05 eV inside the conduction band).", "At a charge of +3, it has 4 O at 1.80 to 1.84 Å, and 2 O atoms have moved 1.0 to 1.2 Å towards it. At a charge of +1, it has 3 O at 1.89 to 2.12 Å, and 2 O atoms have moved 0.5 to 0.7 Å off their sites. At a charge of 0, with one unpaired electron and 74% of the atoms' spin on one Al and two Ba, it has 2 O at 1.97 to 2.00 Å.", "From its element at 0 K, whatever else that would form, it costs 0.07 eV less.", "The following capture's numbers are only for information, and aren't settled, since one of its two states is never stable. At a charge of +2 the defect can capture a hole from the valence-band top, which frees 4.42 eV. The atoms then move, by 5.2 amu^½ Å in mass-weighted distance, and give 2.22 eV to phonons, so the emission peaks at 2.20 eV. Of that relaxation, 0.34 eV is the correction for the cell's size, mostly for the ions' polarisation beyond it. The motion and its forces are only those within the cell. By the forces that set off that motion, the phonons' mean energy is 54 meV, and so the Huang–Rhys factor is 41. That makes the band 0.81 eV wide at half its height in the cold, and 0.92 eV at 300 K. The two states' parabolas cross 0.54 eV up, which is the classical barrier to capture without light. Any error in HSE06's gap passes into these energies. This capture is at the level (+3/+2), 4.42 eV above the valence-band top and 1.39 eV below the conduction-band bottom. That isn't among the levels above, since the state at a charge of +2 misses being stable by 0.04 eV where it comes nearest. In that state the electron traps itself. 33% of its orbital is on one Al, with 29% in all on two O and 12% on one Ba nearby. The Al's 4 bonds to O, of 1.80 to 1.84 Å, lengthen by between 0.05 and 0.36 Å.", "With the Fermi level at the valence-band top, the formation energy is −5.34 eV at a charge of +2. By these runs that charge is never stable.", "O₂ is taken as no richer than at 1000 K and 1 bar, and all else is at 0 K. With the Fermi level less than 3.25 eV above the valence-band top its energy is below zero, so it would form until it had pushed the Fermi level back."]}, "run_times": {"this_property": ["Our DFT code, r²SCAN single point (56 atoms, 3×3×3 k-mesh): 14 s on 16 vCPUs (AMD EPYC).", "Our DFT code, r²SCAN single point, 7 runs (1 k-point): from 40 s (113 atoms, charged cell) to 11 min (113 atoms, spin-polarised) on 4 vCPUs (Intel Xeon), summing to 33 min.", "Our DFT code, HSE06 single point with band energies (56 atoms, 12 k-points, bands at 1 k-point): 3.6 min on 32 vCPUs (AMD EPYC).", "Our DFT code, r²SCAN single point with band energies (56 atoms, 36 k-points, bands at 4 k-points): 24 s on 16 vCPUs (AMD EPYC).", "Our DFT code, r²SCAN single point with band energies (56 atoms, 36 k-points, bands at 12 k-points): 1.9 min on 4 vCPUs (Intel Xeon).", "Our DFT code, r²SCAN DFPT Γ-point phonons, permittivity and Born charges with their ground state (56 atoms, 3×3×3 k-mesh, further k-points of its own for the field's response): 6.1 min on 16 vCPUs (AMD EPYC).", "pydefect, finite-size charge corrections, 23 runs: 2 to 7 s each on 4 vCPUs, summing to 1.7 min.", "Its runs, timed or not, include those on the perfect crystal, and any on an element, but not those behind its hull of competing phases."]}}